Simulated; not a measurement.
{"formula": "Bi14Mo5O36", "space_group": "C2", "property": "point defect", "of": {"defect": "Bi vacancy", "site": ["Bi", "4c", 0.2414, 0.0032, 0.8111]}, "method": {"name": "r²SCAN supercell at one k-point, searched from several starting structures in PBEsol, corrected for its size, and set against HSE06's band edges", "program": "VASP 6.6.1, with our DFT code for the band edges and the permittivity, and pydefect 0.10.1 for the correction", "known_error": "This sort of defect wasn't checked systematically, but donors' levels deeper than 0.1 eV were 0.4 eV from measured ones on average, and anion vacancies' 0.6 eV; formation energies were 0.5 eV off for Schottky and Frenkel pairs, nearly all in halides, and a like calculation of neutral oxygen vacancies was 0.8 eV off."}, "notes": ["At a charge of −1 or above, the vacancy's holes can bond the anions around it in many ways. So further starting structures brought those anions together, or moved one towards the empty site. The most promising new structures, if any, were also relaxed in r²SCAN, and count where it finds them clearly lower. A still lower one isn't ruled out.", "Each charge's spin was chosen at a k-point that splits degenerate levels, and in PBEsol unless another came close there, so a higher one may be the true one. Only the nearest neighbours are listed, so longer bonds may be left out. In such a compound of Bi and Mo, HSE06's gap may be too wide as well as too narrow, and the levels' depths err with it. The edges' error also passes into the formation energies of charged states, and of those with a shallow or localised carrier."], "structure": {"cell": {"a": 34.482, "b": 5.665, "c": 8.664, "beta": 99.48}, "sites": [["Bi", "4c", 0.0263, 0, 0.327], ["Bi", "4c", 0.0518, 0.5, 0.6067], ["Bi", "4c", 0.1049, 0.4772, 0.2676], ["Bi", "4c", 0.1301, 0.9735, 0.557], ["Bi", "4c", 0.1805, 0.0077, 0.2252], ["Bi", "4c", 0.2101, 0.5616, 0.5322], ["Bi", "4c", 0.2414, 0.0032, 0.8111], ["Mo", "2a", 0, 0.4906, 0], ["Mo", "4c", 0.0813, 0.9862, 0.94], ["Mo", "4c", 0.1611, 0.5157, 0.9007], ["O", "2b", 0, 0.2136, 0.5], ["O", "2b", 0, 0.7106, 0.5], ["O", "4c", 0.0137, 0.3199, 0.8451], ["O", "4c", 0.0393, 0.6707, 0.0896], ["O", "4c", 0.0451, 0.8552, 0.7942], ["O", "4c", 0.0683, 0.1389, 0.1049], ["O", "4c", 0.0733, 0.2666, 0.4287], ["O", "4c", 0.0764, 0.7555, 0.4466], ["O", "4c", 0.1052, 0.1895, 0.8351], ["O", "4c", 0.1181, 0.7768, 0.0165], ["O", "4c", 0.1282, 0.6139, 0.7291], ["O", "4c", 0.1497, 0.2128, 0.3777], ["O", "4c", 0.1525, 0.7272, 0.3924], ["O", "4c", 0.1559, 0.3711, 0.0839], ["O", "4c", 0.1918, 0.3157, 0.819], ["O", "4c", 0.195, 0.7467, 0.9577], ["O", "4c", 0.198, 0.9095, 0.6251], ["O", "4c", 0.2317, 0.7313, 0.3422], ["O", "4c", 0.2329, 0.2142, 0.3064]], "relaxed_in": "r²SCAN", "starting_structure": "a calculated one from the Materials Project"}, "values": {"host_band_gap_eV": 3.64, "stable_charges": [1, -3], "further_charges_may_be_stable": true, "transition_levels": [{"charges": "+1/-3", "above_valence_band_eV": 1.56, "below_conduction_band_eV": 2.08}], "formation_energy_with_fermi_level_at_valence_band_top_eV": {"+1": 1.53, "0": 3.14, "-1": 4.88, "-3": 7.78}, "formation_energy_with_fermi_level_in_mid_gap_eV": 2.32, "growth_for_these_energies": {"favours_the_defect": "most", "chemical_potentials_from_elements_at_0_K_eV": {"Bi": -1.63}, "in_equilibrium_with": ["O₂ gas at 1000 K and 1 bar", "solid Bi₂MoO₆ from the Materials Project", "solid Bi₁₀Mo₃O₂₄ from the Materials Project"]}, "opposite_growth": {"chemical_potentials_from_elements_at_0_K_eV": {"Bi": 0.0}, "in_equilibrium_with": ["elemental Bi"], "adds_to_formation_energy_eV": 1.63}, "unpaired_electrons": {"+1": 2, "-3": 0}, "capture_of_a_carrier": {"charge_before": 1, "captures": "electron", "zero_phonon_line_eV": 2.03, "relaxation_energy_eV": 1.34, "mean_phonon_energy_meV": 78, "huang_rhys_factor": null, "classical_barrier_to_nonradiative_capture_eV": 0.09, "emission_peak_if_radiative_eV": null, "emission_width_at_300_K_eV": null}}, "ground_state": {"method": "r²SCAN", "program": "our DFT code", "energy_above_hull_meV_per_atom": 1, "magnetic_order": "none"}, "notes_on_the_results": {"notes": ["Charges from +1 to −3 were calculated, in a supercell of 110 atoms whose images lie 10.4 Å apart. There, at one mean-value k-point, away from Γ, VASP relaxed 42 defect structures with PBEsol, and then, with r²SCAN, the best at each charge that the defect held. A relaxation stops, often at its first step in the second functional, once it is predicted to gain under 4 meV more in the first or 8 meV in the second, and that gain is counted. One that runs out of steps may have up to 50 meV left. The size correction (after Kumagai and Oba) uses a static permittivity of 28 to 43 by axis. Of three sites it is on the one that is lowest at a charge of −3, by 0.32 and 0.63 eV in PBEsol. Its other charges were started only there, and on another site its levels may differ. Of the seven sites that Bi has, only three were calculated.", "Aligned by the mean electrostatic potential, HSE06's valence-band top lies 0.49 eV below r²SCAN's, and its conduction-band bottom 0.30 eV above r²SCAN's, whose gap is 2.84 eV with the supercell's settings. These values leave out spin–orbit coupling, which narrows the ground state's gap by 0.10 eV. Unless it is said below, a deep level stays put while those edges move, so its depth changes by that edge's shift.", "The level (+1/−3) takes more than one electron at once (negative U), and there the charge 0 lies 0.05 eV higher, −1 lies 0.22 eV higher and −2 lies 0.25 eV higher with its hole self-trapped (and its self-interaction taken out).", "At a charge of −3, its 4 nearest O (at first 2.08 to 2.47 Å away) move by up to 0.3 Å outwards. At a charge of +1, with two unpaired electrons and 94% of the atoms' spin on two O, one O atom nearby moves 1.3 Å towards the site, and then has 1 O at 1.23 Å, while one other O atom moves 1.0 Å towards the site.", "At a charge of −1 it or the atoms near it can rearrange, but the best such structure that was found misses being stable by 0.22 eV where it comes nearest: one O atom nearby moves 1.6 Å, and then has 1 O at 1.45 Å.", "These energies put the crystal 1 meV per atom above its competing phases of other formulas, which is within the functional's error, so it is taken as level with them, which narrows the chemical potentials' range or fixes them.", "At a charge of +1 the defect can capture an electron from the conduction-band bottom, which frees 2.03 eV. The atoms then move, by 6.0 amu^½ Å in mass-weighted distance, and give 1.34 eV to phonons, so the emission peaks at 0.69 eV. Of that relaxation, 0.22 eV is the correction for the cell's size, mostly for the ions' polarisation beyond it. The motion and its forces are only those within the cell. By the forces that set off that motion, the phonons' mean energy is 78 meV, and so the Huang–Rhys factor is 17. That makes the band 0.76 eV wide at half its height in the cold, and 0.80 eV at 300 K. The two states' parabolas cross 0.09 eV up, which is the classical barrier to capture without light. Any error in HSE06's gap passes into these energies. This capture is at the level (+1/0), 1.61 eV above the valence-band top and 2.03 eV below the conduction-band bottom. That isn't among the levels above, since the state at a charge of 0 misses being stable by 0.05 eV where it comes nearest. In that state, with one unpaired electron and 90% of the atoms' spin on two O, one O atom nearby moves 1.7 Å, and then has 1 O at 1.33 Å. Stiff modes rule the phonons' mean energy, and far softer ones the atoms' motion, so that Huang–Rhys factor can't be trusted. By these energies so much of what the capture frees goes to phonons that it would hardly give light, so its peak and width are only for information. The electron is taken from its band's edge, though by this method it first traps itself in this crystal, by 0.77 eV, which would lower the zero-phonon line by as much. In our tests in GaN, this method's emission peaks were 0.15 to 0.9 eV too low.", "With the Fermi level at the valence-band top, the formation energy is 6.46 eV at a charge of −2. By these runs that charge is never stable.", "O₂ is taken as no richer than at 1000 K and 1 bar, and all else is at 0 K. With the Fermi level less than 1.04 eV below the conduction-band bottom its energy is below zero, so it would form until it had pushed the Fermi level back.", "The remaining notes are on the crystal's structure and ground state.", "Without spin–orbit coupling, a wide gap in r²SCAN of an oxide of Bi is typically within about 10% of the measured edge of absorption."]}, "run_times": {"this_property": ["Our DFT code, r²SCAN single point (55 atoms, 60 k-points): 52 s on 16 vCPUs (AMD EPYC).", "Our DFT code, HSE06 single point with band energies (55 atoms, 15 k-points, bands at 6 k-points): 11 min on 32 vCPUs (AMD EPYC).", "Our DFT code, r²SCAN single point with band energies (55 atoms, 25 k-points, bands at 4 k-points): 28 s on 16 vCPUs (AMD EPYC).", "Our DFT code, r²SCAN DFPT Γ-point phonons, permittivity and Born charges with their ground state (55 atoms, 25 k-points, further k-points of its own for the field's response): 16 min on 16 vCPUs (AMD EPYC).", "pydefect, finite-size charge corrections, 49 runs: 2 to 7 s each on 4 vCPUs, summing to 2.3 min.", "Its runs, timed or not, include those on the perfect crystal, and any on an element, but not those behind its hull of competing phases."]}}